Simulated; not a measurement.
{"formula": "CoO2", "space_group": "C2/m", "property": "band gap", "method": {"name": "HSE06, without phonons or spin–orbit coupling", "program": "dft", "known_error": "In our tests on 44 magnetic insulators of 3d metals, HSE06 missed the measured gap, mostly an edge of absorption, by 0.7 eV on average, and was usually too wide."}, "notes": ["Whether the gap is direct is judged in the zone of the magnetic cell, which is twice as large as the crystal's primitive cell and folds its bands.", "HSE06 can hold up moments and open a false gap in a compound that is really a metal, as many with one d electron or a mixed valence are.", "The remaining notes are on the crystal's structure and ground state.", "A crystal with this formula and space group has been made, but this one began from another, predicted structure, and needn't have the same arrangement of atoms.", "r²SCAN+U can choose the wrong magnetic order, or give one to a crystal that really has none."], "caution": "The crystal's structure or ground state is in some doubt; see the notes after the results.", "values": {"band_gap_eV": 1.02, "gap_type": "indirect", "least_direct_gap_eV": 1.12, "sizes_of_the_largest_moments_within_atomic_spheres_μB": {"Co": 0.84, "O": 0.12}}, "structure": {"cell": {"a": 13.274, "b": 2.839, "c": 4.271, "beta": 91.08}, "sites": [["Co", "2a", 0, 0, 0], ["Co", "4i", 0.3417, 0, 0.4897], ["O", "4i", 0.1034, 0, 0.2897], ["O", "4i", 0.2244, 0, 0.7154], ["O", "4i", 0.4414, 0, 0.2081]], "relaxed_in": "r²SCAN+U (U = 2.3 eV on Co)", "starting_structure": "a guess, made by putting other elements into another crystal's structure, and relaxing or resizing it with learned potentials"}, "ground_state": {"method": "r²SCAN+U", "program": "dft", "energy_above_hull_meV_per_atom": 151, "band_gap_eV": 0.0, "magnetic_order": "antiferromagnetic"}, "notes_on_the_results": {"notes": ["The structure was relaxed as a metal's, since r²SCAN+U leaves it no gap.", "The remaining notes are on the crystal's structure and ground state.", "Another structure of this formula, one from our own calculations in space group Pnnm, lies 23 meV per atom below the crystal.", "The crystal comes out as a metal with its U, which suits insulators: a U favours moments, and an order of charges or orbitals that would open a gap can be missed."]}, "run_times": {"this_property": ["HSE06 single point with band energies, 2 runs (18 atoms, 100 k-points, spin-polarised): 61 s (bands at 9 k-points) and 65 s (bands at 7 k-points) on 16 vCPUs (AMD EPYC)."]}}